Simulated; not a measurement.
{"formula": "BaCN2", "space_group": "R-3c", "property": "elastic stiffness", "method": {"name": "r²SCAN, from the stresses under strains of about 1% with the atoms relaxed, at 0 K", "program": "dft", "known_error": "In our tests of r²SCAN on semiconductors and insulators without moments, the bulk modulus was typically 6% from the measured one (167 crystals), and the shear modulus 4%, mostly too high (57)."}, "notes": ["The constants are the independent ones, in Voigt's notation, with x along a and y in the plane of a and b.", "The first three moduli are a polycrystal's, as Hill's means of Reuss's and Voigt's bounds, and they give the sound speeds and the Debye temperature. The hydrostatic bulk modulus is a single crystal's, in the limit of zero pressure. The minimum conductivity is Cahill's estimate of what vibrations alone would carry in the same solid fully disordered, at high temperature, and isn't the crystal's.", "An elastically stable crystal can still have unstable vibrations.", "The remaining notes are on the crystal's structure and ground state.", "A real form can lie above another if it is made at high pressure or temperature. DFT can also misrank two forms, as r²SCAN puts rutile above anatase, and hcp Co above bcc.", "The gap in r²SCAN is typically 20 to 30% too narrow, by our tests."], "caution": "Some of these results are doubtful; see the notes after them.", "values": {"bulk_modulus_GPa": 39.5, "shear_modulus_GPa": 9.0, "young_modulus_GPa": 25.1, "poisson_ratio": 0.39, "elastically_stable": true, "elastic_constants_GPa": {"C11": 41.7, "C12": 25.0, "C13": 37.8, "C33": 129, "C44": 5.9, "C14": 3.0}, "density_g_per_cm3": 3.68, "hydrostatic_bulk_modulus_GPa": 33.1, "bulk_modulus_bounds_GPa": [33.1, 45.9], "shear_modulus_bounds_GPa": [6.6, 11.5], "universal_anisotropy_index": 4.1, "bulk_over_shear_modulus": 4.38, "young_moduli_along_x_y_z_GPa": [20.9, 20.9, 85.9], "linear_compressibilities_along_x_y_z_per_TPa": [15.9, 15.9, -1.55], "longitudinal_sound_speed_km_per_s": 3.74, "transverse_sound_speed_km_per_s": 1.57, "mean_sound_speed_km_per_s": 1.77, "debye_temperature_K": 194, "minimum_lattice_thermal_conductivity_W_per_m_K": 0.52}, "measured": ["Measured on BaCN2 (tetragonal, I4/mcm): bulk modulus 69 GPa (powder, 300 K, high-pressure synchrotron X-ray diffraction in diamond anvil cell).", "Measured on BaCN2 (orthorhombic, Pn21a or Pnma): density 3.11 g/cm³ (single crystal, X-ray density, X-ray diffraction)."], "structure": {"cell": {"a": 14.879, "c": 7.522}, "sites": [["Ba", "18e", 0.2084, 0, 0.25], ["C", "18e", 0.783, 0, 0.25], ["N", "36f", 0.0465, 0.2392, 0.8931]], "relaxed_in": "r²SCAN", "starting_structure": "a calculated one from the Materials Project"}, "ground_state": {"method": "r²SCAN", "program": "dft", "energy_above_hull_meV_per_atom": 53, "magnetic_order": "none"}, "notes_on_the_results": {"notes": ["The crystal is so anisotropic that its polycrystal's moduli are only a rough guide.", "The remaining notes are on the crystal's structure and ground state.", "The crystal lies 53 meV per atom above another structure of this formula, one from our own calculations in space group I4/mcm."]}, "run_times": {"this_property": ["r²SCAN relaxation in a fixed cell for the elastic constants, 5 runs (24 atoms, 54 k-points): from 10 s (1 step) to 21 s (6 steps) on 16 vCPUs (AMD EPYC), summing to 87 s."]}}